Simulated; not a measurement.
{"formula": "Pb15TiO17", "space_group": "Pmm2", "property": "second-order optical susceptibility", "method": {"name": "r²SCAN perturbation theory to third order, for the electrons at low frequency with the ions held, on the structure from r²SCAN+rVV10", "program": "The DFT code, with our own scripts for the figures over directions", "known_error": "In our tests on 17 crystals with gaps over 1.5 eV in r²SCAN, a main entry was typically 15% from the one measured with infrared light and at worst 3 times it, in NaNO₂, and small entries were far rougher."}, "notes": ["The response has local fields but no excitons, and keeps r²SCAN's own gap, which is about 1.6 eV on its k-mesh, though a mesh can miss the band edges.", "d is half of χ⁽²⁾, in Voigt's notation with x, y and z along a, b and c. Symmetry, and Kleinman's at low frequency, gives the entries that aren't listed, and all change sign in the inverted crystal.", "A powder's d is Kurtz and Perry's root mean square over orientations, which ignores phase matching. The largest d is a size, without its sign.", "Where a cation has a lone pair, as Pb, Bi and Sn can, r²SCAN can greatly overstate the polar distortion, as it did in PbTiO₃ and Sn₂P₂S₆.", "The tests that give the known error had no compound of Pb.", "The values leave out spin–orbit coupling.", "The remaining notes are on the crystal's structure and ground state.", "The gap in r²SCAN+rVV10 is typically 20 to 30% too narrow, by our tests."], "structure": {"cell": {"a": 3.824, "b": 32.884, "c": 4.895}, "sites": [["Pb", "1a", 0, 0, 0], ["Pb", "2g", 0, 0.1264, 0], ["Pb", "2g", 0, 0.2527, 1], ["Pb", "2g", 0, 0.3792, 0.9961], ["Pb", "2h", 0.5, 0.0632, 0.5201], ["Pb", "2h", 0.5, 0.1896, 0.5202], ["Pb", "2h", 0.5, 0.3159, 0.52], ["Pb", "2h", 0.5, 0.4425, 0.4988], ["Ti", "1b", 0, 0.5, 0.9132], ["O", "1b", 0, 0.5, 0.2666], ["O", "1c", 0.5, 0, 0.7419], ["O", "1d", 0.5, 0.5, 0.7923], ["O", "2g", 0, 0.0632, 0.7782], ["O", "2g", 0, 0.1895, 0.7782], ["O", "2g", 0, 0.3159, 0.7779], ["O", "2g", 0, 0.444, 0.7815], ["O", "2h", 0.5, 0.1264, 0.742], ["O", "2h", 0.5, 0.2528, 0.742], ["O", "2h", 0.5, 0.379, 0.74]], "relaxed_in": "r²SCAN+rVV10", "starting_structure": "a calculated one from the Materials Project"}, "values": {"powder_d_pm_per_V": 2.53, "largest_d_with_pump_and_harmonic_polarised_alike_pm_per_V": 3.36, "light_polarised_for_that_d": "at θ = 54° from z and φ = 90° from x", "d_pm_per_V": {"d32": -2.86, "d31": -2.2, "d33": -0.26}, "refractive_indices_for_light_polarised": {"along a": 2.5, "along b": 2.518, "along c": 2.386}, "miller_ratio_pm_per_V": 0.019}, "ground_state": {"method": "r²SCAN+rVV10", "program": "dft", "energy_above_hull_meV_per_atom": 5, "magnetic_order": "none"}, "notes_on_the_results": {"notes": ["Miller's ratio is the powder's d over the cube of the mean linear susceptibility. The run bounds its own numerical error at 0.01 pm/V in an entry of d."]}, "run_times": {"this_property": ["r²SCAN DFPT Raman tensors and χ⁽²⁾ with their ground state (33 atoms, 30 k-points, further k-points of its own for the field's response): 9.6 min on 16 vCPUs (AMD EPYC)."]}}